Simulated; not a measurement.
{"formula": "Fe(NH3)3F3", "space_group": "P2_1/c", "property": "relaxed structure and formation energy", "method": {"name": "r²SCAN+U+rVV10 (U = 2.5 eV on Fe)", "program": "dft", "known_error": "On molecular and organic crystals with hydrogen in our tests, none with a Hubbard U, it put 14 formation energies 0.1 eV per atom below their measured enthalpies, and made volumes 5% too small, on average. Its competing phases and elements may have used any of our builds. Put on one zero, their energies agreed within 0.13 meV per atom in nine of ten, but about one magnetic run in fifty ended in another state."}, "notes": ["A learned potential took the relaxation's first steps, and DFT finished it. No distortion of lower symmetry was looked for, except any that an order of spins or orbitals brings, so the crystal may be unstable against one.", "The hull is built from a list of measured and predicted phases of these elements, in the same method. Most of those were relaxed by a learned potential and then loosely by DFT, which in a few left the potential's cell as it was.", "The energies of the metals with a U, and of O₂, F₂ and Cl₂, each have a shift that is fitted to measured formation enthalpies.", "In our tests on fluorides of Cr and Co, the method favoured the metal's higher valence by about 0.2 eV per metal atom, which bears on the energy above the hull.", "The formation energy leaves out zero-point energy, which matters with so much hydrogen, and in our tests those of compounds rich in N–H bonds lay 0.06 to 0.19 eV per atom below their measured enthalpies.", "A label such as N1 counts that element's sites, in the structure's order.", "Our list of phases has no other structure of this formula, so none was compared.", "In our tests on oxides, the gap in r²SCAN with a U missed measured ones by 0.5 eV on average, and was about as often too wide as too narrow.", "r²SCAN+U+rVV10 can choose the wrong magnetic order, or give one to a crystal that really has none."], "caution": "Some of these results are doubtful; see the notes after them.", "values": {"formation_energy_eV_per_atom": -1.007, "energy_above_hull_meV_per_atom": 0, "band_gap_eV": 2.97, "gap_is_direct": false, "least_direct_gap_eV": 2.99, "density_g_per_cm3": 2.05, "volume_Å3_per_atom": 8.31, "magnetic_order": "antiferromagnetic", "kind_of_order_is_decided_in_this_method": true, "net_moment_μB_per_formula_unit": 0.0, "dimensions_of_bonding": 0, "is_polar": false, "nearest_neighbours_Å": {"N–H": 1.02, "H–F": 1.8, "Fe–F": 1.93}, "neighbours": {"Fe": "3 F (2 at 1.93 and 1 at 1.94 Å) and 3 N (1 at 2.12, 1 at 2.13 and 1 at 2.15 Å) [FeF₃N₃ octahedron, angles 87 to 93°]", "N1, N2 and N3": "3 H at 1.02 Å and 1 Fe at 2.12 to 2.15 Å", "H1, H2, H5, H6, H7, H8 and H9": "1 N at 1.02 Å, facing 1 F at 1.80 to 1.91 Å (N–H···F 165 to 178°)", "H3 and H4": "1 N at 1.02 Å, facing 1 F at 2.05 to 2.06 Å (N–H···F 157 to 167°)", "F1 and F2": "2 H at 1.83 to 1.91 Å (bonded to other atoms) and 1 Fe at 1.93 to 1.94 Å", "F3": "1 H at 1.80 Å (bonded to another atom) and 1 Fe at 1.93 Å"}, "lowest_mixture_of_other_formulas": [{"formula": "NH4F·NH3", "space_group": "Pca2_1", "share_of_atoms": 0.804, "formation_energy_eV_per_atom": -0.722, "structure_is_from": "the Materials Project"}, {"formula": "FeF2", "space_group": "P4_2/mnm", "share_of_atoms": 0.161, "formation_energy_eV_per_atom": -2.537, "structure_is_from": "the Materials Project"}, {"formula": "N2", "share_of_atoms": 0.027}, {"formula": "Fe", "share_of_atoms": 0.009}], "energy_above_that_mixture_meV_per_atom": -19}, "structure": {"cell": {"a": 7.245, "b": 9.496, "c": 10.463, "beta": 132.38}, "sites": [["Fe", "4e", 0.2257, 0.2471, 0.3531], ["N", "4e", 0.0701, 0.6593, 0.1705], ["N", "4e", 0.2113, 0.066, 0.2278], ["N", "4e", 0.4689, 0.6842, 0.6188], ["H", "4e", 0.0318, 0.6692, 0.0572], ["H", "4e", 0.0446, 0.0138, 0.1575], ["H", "4e", 0.0855, 0.5536, 0.1936], ["H", "4e", 0.2389, 0.706, 0.2662], ["H", "4e", 0.2366, 0.0882, 0.1449], ["H", "4e", 0.3191, 0.7498, 0.5365], ["H", "4e", 0.3462, 0.5051, 0.8167], ["H", "4e", 0.4118, 0.5853, 0.5665], ["H", "4e", 0.4894, 0.1807, 0.7663], ["F", "4e", 0.0077, 0.6564, 0.8652], ["F", "4e", 0.2494, 0.0844, 0.9684], ["F", "4e", 0.4625, 0.1604, 0.5775]], "relaxed_in": "r²SCAN+U+rVV10 (U = 2.5 eV on Fe)", "before_relaxation": {"source": "a calculated one from the Materials Project", "space_group": "P2_1/c", "cell": {"a": 7.556, "b": 9.673, "c": 10.681, "beta": 132.61}, "sites": [["Fe", "4e", 0.2302, 0.25, 0.3578], ["N", "4e", 0.0505, 0.662, 0.1621], ["N", "4e", 0.2183, 0.0692, 0.2353], ["N", "4e", 0.48, 0.6829, 0.6205], ["H", "4e", 0.0162, 0.6717, 0.0515], ["H", "4e", 0.0568, 0.0177, 0.1665], ["H", "4e", 0.0671, 0.5576, 0.1867], ["H", "4e", 0.2127, 0.7095, 0.257], ["H", "4e", 0.2386, 0.0908, 0.1514], ["H", "4e", 0.3337, 0.7474, 0.5413], ["H", "4e", 0.35, 0.5015, 0.8214], ["H", "4e", 0.4217, 0.5849, 0.5695], ["H", "4e", 0.475, 0.1803, 0.7645], ["F", "4e", 0.0061, 0.6636, 0.8665], ["F", "4e", 0.2384, 0.0817, 0.9646], ["F", "4e", 0.4675, 0.1632, 0.5814]]}}, "notes_on_the_results": {"notes": ["The strongest bonds, judged by their lengths, form separate FeN₃H₉F₃ groups, and the shortest contact between those is H–F at 1.80 Å. Between atoms other than H it is N–F at 2.80 Å.", "The formation energy is relative to Fe's fitted energy, N₂ molecules, H₂ molecules and F₂'s fitted energy.", "The relaxed crystal is itself among the listed phases, one from the Materials Project, and the Materials Project or the COD lists a sample in its space group.", "The lowest calculated mixture of competing phases rests on the fitted energy of Fe, with which that metal's compounds are usually off by 0.1 eV for each of its atoms, and seldom by over 0.3. Alloys and other metal-rich compounds of Fe are left out in r²SCAN+U+rVV10, and one of them might lower the mixture.", "Occupations of the d shells' natural orbitals, out of 1 for each spin, with U = 2.5 eV on Fe: Fe, majority 1.00 × 3, 0.99 × 2 and minority 0.29, 0.23, 0.07, 0.06, 0.04.", "The band gap is indirect, from the zone-boundary point k = (0.5, 0, 0) to the zone-boundary point k = (0, 0, 0.5). The least direct gap lies at the zone-boundary point k = (0.5, 0, 0). Here k is in the reciprocal axes of the conventional cell."]}, "run_times": {"relaxation_and_ground_state": ["The learned potential PET-OMat, first guess at the structure, which DFT may not use (64 atoms): 17 s on 4 vCPUs (Intel Xeon).", "r²SCAN+U+rVV10 single point, 17 runs: from 7 s (64 atoms, 16 k-points, light settings) to 20 s (128 atoms, 8 k-points, spin-polarised, light settings) on 16 vCPUs, summing to 3.9 min.", "r²SCAN+U+rVV10 relaxation, 5 runs (64 atoms, spin-polarised): from 29 s to 71 s (both of those: 72 k-points, 2 steps) on 16 vCPUs (AMD EPYC), summing to 3.8 min.", "r²SCAN+U+rVV10 search for the lowest filling of the orbitals (64 atoms, 6 k-points, spin-polarised, light settings): 7.0 min on 16 vCPUs (AMD EPYC).", "r²SCAN+U+rVV10 single point with band energies, 2 runs (64 atoms, 72 k-points, spin-polarised): 44 s (bands at 10 k-points) and 99 s (bands at 58 k-points) on 16 vCPUs (AMD EPYC).", "Together these used 4.6 vCPU-hours."]}}